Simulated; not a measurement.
{"formula": "La8P3NSe4", "space_group": "R-3m", "property": "Bader charges", "method": {"name": "r²SCAN+rVV10, with Bader's analysis of the density", "program": "our DFT code", "known_error": "In our tests on over 100 crystals, our DFT code's and VASP's mean charges of an element differed by 0.01 e in the median, and by about 0.3 e at most, in perchlorates, where our DFT code's match a calculation with all the electrons."}, "notes": ["A Bader charge is not an oxidation state: in a salt it's usually smaller, and in an alloy it also counts how the atoms share the space.", "Our own script averages the atoms' charges, and gives any maximum of the density on a bond between two like atoms of a non-metal or metalloid to those atoms.", "Electrons between the atoms, as in an electride, count as an atom's unless the density has a maximum there."], "values": {"mean_charges_e": {"La": 1.63, "P": -1.85, "N": -1.88, "Se": -1.4}, "mean_basin_volumes_Å3": {"La": 22.6, "P": 30.9, "N": 20.4, "Se": 33.2}}, "structure": {"cell": {"a": 8.383, "c": 21.043}, "sites": [["La", "6c", 0, 0, 0.2449], ["La", "18h", 0.1577, 0.8423, 0.5739], ["P", "9d", 0.5, 0, 0.5], ["N", "3b", 0, 0, 0.5], ["Se", "3a", 0, 0, 0], ["Se", "9e", 0.5, 0, 0]], "relaxed_in": "r²SCAN+rVV10", "starting_structure": "a calculated one from the Alexandria database"}, "ground_state": {"method": "r²SCAN+rVV10", "program": "our DFT code", "energy_above_hull_meV_per_atom": 45, "magnetic_order": "none"}, "run_times": {"this_property": ["Our DFT code, r²SCAN+rVV10 single point with Bader charges (16 atoms, 8×8×8 k-mesh): 34 s on 16 vCPUs (AMD EPYC)."]}}